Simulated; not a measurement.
{"formula": "PuOs2Si2", "space_group": "I4/mmm", "property": "relaxed structure and formation energy", "method": {"name": "r²SCAN", "program": "dft", "known_error": "On compounds of Pa to Cm in our tests, with or without rVV10, it missed over 50 measured formation enthalpies by 0.07 to 0.08 eV per atom and 147 volumes by 2.2% on average."}, "notes": ["A learned potential took the relaxation's first steps, and DFT finished it. No distortion of lower symmetry was looked for, except any that an order of spins or orbitals brings, so the crystal may be unstable against one.", "The values with spin–orbit coupling rest on a further run, with no atom moved and the spins started along c. All the others leave it out. With Pa to Cm we haven't tested the coupling's effect on the formation energy, which can differ much between functionals.", "The hull is built from a list of measured and predicted phases of these elements, in the same method. Most of those were relaxed by a learned potential and then loosely by DFT, which in a few left the potential's cell as it was.", "In our tests the cohesive energies of 22 transition metals missed by 0.4 eV per atom on average, and a compound carries its elements' errors in proportion.", "In our tests the cohesive energies of Th to Cm missed by up to 1 eV per atom.", "The density takes Pu's mass number as 244.", "The states at the Fermi level are averaged over about 0.1 eV.", "Our list of phases has no other structure of this formula, so none was compared.", "A partly filled 5f shell has several states in r²SCAN, and a calculation can end in one that is up to 0.1 eV per atom above the lowest, with another gap and another ranking of the magnetic orders. In our tests, r²SCAN's volumes for metals with moments on plutonium ran from 6% too small to 10% too large.", "The moments on plutonium are the spins alone, without the orbital moment, which opposes the spin and is usually as large or larger. The real moments on plutonium, and their order, may be quite different, and in many such metals they vanish. With five 5f electrons plutonium's real moment is about 1 μB at most, and with six it is zero, so a larger spin here doesn't mean a larger real moment.", "Plutonium has no stable isotope, so this crystal is radioactive.", "DFT can miss strong correlation in the 5f bands of plutonium, so the real states at the Fermi level may be quite different.", "r²SCAN can give a metal moments that are too large, or that the real one lacks, and can choose the wrong order."], "values": {"formation_energy_eV_per_atom": -0.669, "energy_above_hull_meV_per_atom": 0, "cohesive_energy_eV_per_atom": 6.43, "band_gap_eV": 0.0, "states_at_fermi_level_per_eV_per_atom": 0.76, "unenhanced_sommerfeld_coefficient_mJ_per_K2_per_mol_of_atoms": 1.8, "density_g_per_cm3": 13.31, "volume_Å3_per_atom": 16.98, "magnetic_order": "ferromagnetic", "kind_of_order_is_decided_in_this_method": true, "net_moment_μB_per_formula_unit": 5.52, "formation_energy_with_spin_orbit_eV_per_atom": -0.665, "band_gap_with_spin_orbit_eV": 0.0, "states_at_fermi_level_with_spin_orbit_per_eV_per_atom": 0.75, "dimensions_of_bonding": 3, "is_polar": false, "nearest_neighbours_Å": {"Os–Si": 2.39, "Pu–Si": 3.2}, "neighbours": {"Pu": "8 Si at 3.20 Å and 8 Os at 3.22 Å [2 more Si at 3.64 Å]", "Os": "4 Si at 2.39 Å, 4 Os at 2.94 Å and 4 Pu at 3.22 Å", "Si": "4 Os at 2.39 Å, 1 Si at 2.56 Å and 4 Pu at 3.20 Å [1 more Pu at 3.64 Å]"}, "lowest_mixture_of_other_formulas": [{"formula": "Pu2Os3Si5", "space_group": "C2/c", "share_of_atoms": 0.667, "formation_energy_eV_per_atom": -0.664, "structure_is_by_analogy": true}, {"formula": "PuOsSi", "space_group": "Pnma", "share_of_atoms": 0.2, "formation_energy_eV_per_atom": -0.599, "structure_is_from": "OQMD"}, {"formula": "Os", "share_of_atoms": 0.133}], "energy_above_that_mixture_meV_per_atom": -107}, "structure": {"cell": {"a": 4.154, "c": 9.841}, "sites": [["Pu", "2a", 0, 0, 0], ["Os", "4d", 0, 0.5, 0.25], ["Si", "4e", 0, 0, 0.3699]], "relaxed_in": "r²SCAN", "before_relaxation": {"source": "a calculated one from the Materials Project", "space_group": "I4/mmm", "cell": {"a": 4.154, "c": 9.826}, "sites": [["Pu", "2a", 0, 0, 0], ["Os", "4d", 0, 0.5, 0.25], ["Si", "4e", 0, 0, 0.3706]]}}, "notes_on_the_results": {"notes": ["The formation energy is relative to distorted δ-Pu (not its usual form, antiferromagnetic in r²SCAN, unlike the real metal), hcp Os and diamond Si.", "The relaxed crystal is itself among the listed phases, one from the Materials Project, and the Materials Project or the COD lists a sample in its space group."]}, "run_times": {"relaxation_and_ground_state": ["r²SCAN single point, 6 runs (spin-polarised): from 9 s (5 atoms, 128 k-points) to 38 s (10 atoms, 256 k-points, light settings) on 4 vCPUs, summing to 2.4 min.", "r²SCAN single point, 3 runs (spin-polarised): from 25 s (10 atoms, 256 k-points, light settings) to 52 s (10 atoms, 576 k-points) on 16 vCPUs (AMD EPYC), summing to 1.8 min.", "r²SCAN relaxation (5 atoms, 512 k-points, spin-polarised, 5 steps): 67 s on 4 vCPUs (AMD EPYC).", "r²SCAN relaxation, 2 runs (10 atoms, spin-polarised): 81 s (240 k-points, 5 steps) and 1.8 min (576 k-points, 4 steps) on 16 vCPUs (AMD EPYC).", "r²SCAN single point with band energies (5 atoms, 1,152 k-points, bands at 284 k-points, spin-polarised): 17 s on 16 vCPUs (AMD EPYC).", "r²SCAN single point with density of states (5 atoms, 243 k-points, 1,944-point k-mesh for the density of states, spin-polarised): 21 s on 4 vCPUs (AMD EPYC).", "r²SCAN+SOC single point with density of states (5 atoms, 243 k-points, 1,944-point k-mesh for the density of states): 29 s on 16 vCPUs (AMD EPYC).", "Together these used 1.8 vCPU-hours."]}}